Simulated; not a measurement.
{"formula": "C8N4S3", "space_group": "P2_1/c", "property": "refractive index and optical absorption", "method": {"name": "r²SCAN+rVV10 by independent particles, moved to HSE06's gap, without excitons, local fields, phonons or spin–orbit coupling", "program": "dft", "known_error": "In our tests on three crystals of molecules or rare-gas atoms the refractive index was 6 to 9% too high, partly because their relaxed cells are denser than the measured ones."}, "notes": ["Local fields, which are strong in a molecule or a molecular ion, would lower the index most along its bonds, and can halve the birefringence.", "The onsets rest on HSE06's gap, which is too narrow in such crystals, and leave out excitons, which lower a real edge and so take back much of that error, or reverse it. In our two tests, that gap lay 0.3 and 0.4 eV above the measured edge of absorption.", "Coordinates of k are in the reciprocal axes of the conventional cell."], "caution": "The crystal's structure or ground state is in some doubt; see the notes after the results.", "values": {"refractive_index_at_long_wavelengths": 2.04, "electronic_permittivity": 4.17, "refractive_index_at_589_nm": 2.21, "refractive_index_at_589_nm_by_polarisation": {"at 56° from c": 1.73, "at 22° from a": 2.41, "along b": 2.42}, "birefringence_at_long_wavelengths": 0.549, "birefringence_at_589_nm": 0.686, "abbe_number": null, "onset_of_direct_absorption_at_1_per_μm_eV": 2.37, "onset_above_band_gap_eV": 0.03, "onset_of_direct_absorption_at_10_per_μm_eV": 2.86, "direct_absorption_at_589_nm_per_μm": 0, "efficiency_of_an_ideal_solar_cell_0.5_μm_thick_by_direct_absorption_percent": 14.8}, "structure": {"cell": {"a": 11.836, "b": 6.652, "c": 14.068, "beta": 123.62}, "sites": [["C", "4e", 0.0236, 0.0495, 0.3918], ["C", "4e", 0.0991, 0.614, 0.8933], ["C", "4e", 0.2018, 0.6107, 0.8742], ["C", "4e", 0.246, 0.6907, 0.3769], ["C", "4e", 0.2907, 0.1478, 0.1766], ["C", "4e", 0.3087, 0.0085, 0.2598], ["C", "4e", 0.3531, 0.6813, 0.7623], ["C", "4e", 0.3859, 0.7379, 0.6836], ["N", "4e", 0.0417, 0.6835, 0.1126], ["N", "4e", 0.1852, 0.5465, 0.3958], ["N", "4e", 0.2767, 0.2348, 0.61], ["N", "4e", 0.4189, 0.716, 0.123], ["S", "4e", 0.0728, 0.8594, 0.9162], ["S", "4e", 0.2707, 0.1045, 0.3554], ["S", "4e", 0.378, 0.63, 0.3593]], "relaxed_in": "r²SCAN+rVV10", "starting_structure": "a measured one from the Crystallography Open Database"}, "ground_state": {"method": "r²SCAN+rVV10", "program": "dft", "energy_above_hull_meV_per_atom": 485, "magnetic_order": "none"}, "notes_on_the_results": {"notes": ["Every transition is moved up by 0.71 eV, which makes the least direct gap 2.34 eV, as in HSE06. That is also its band gap.", "The transition across r²SCAN+rVV10's least direct gap, at the zone-boundary point k = (0.5, 0, 0), is weak: its Kane energy 2|p|²/m is 0.15 eV, as a mean over polarisations. The first transition at that point whose mean Kane energy is 1 eV or more lies 1.35 eV higher.", "Some polarisation reaches 1 per μm at 2.34 eV, and at 2.79 eV all of them do, a spread of 0.44 eV. The first polarisation lies along b and the last at 48° from c, 90° apart.", "Up to 9 eV, the mean ε₂, smoothed by 0.1 eV, has 5 peaks, of which the lowest in energy and the most prominent are 2.3 at 3.7 eV, 3.1 at 4.6 eV, 2.9 at 6.8 eV and 4.9 at 8.0 eV.", "The mean index rises by 0.1768 from 656 to 486 nm, for an Abbe number of 6.9, which doesn't count, since the crystal absorbs at or near those wavelengths.", "Sunlight (AM1.5G) offers 8.3 mA/cm² above the band gap of 2.34 eV, of which a film 500 nm thick on a mirror, with no reflection at its front, absorbs 7.9. With only the radiative loss of a perfect absorber with that gap, a film's efficiency would be 14.8%.", "The remaining notes are on the crystal's structure and ground state.", "In our tests on crystals of molecules, so narrow a gap in r²SCAN+rVV10 was typically 25 to 40% narrower than HSE06's, which may itself be too narrow."]}, "run_times": {"this_property": ["HSE06 single point with band energies (60 atoms, 9 k-points, bands at 7 k-points): 33 s on 32 vCPUs (Intel Xeon).", "r²SCAN+rVV10 single point with independent-particle optics (60 atoms, 24 k-points, 12-point k-mesh for the optics, 330 bands, k·p interpolation between the k-points): 66 s on 16 vCPUs (Intel Xeon).", "r²SCAN+rVV10 single point with independent-particle optics (60 atoms, 24 k-points, 1 k-point for the optics, 87 empty bands): 52 s on 16 vCPUs (Intel Xeon).", "Together these used 49 vCPU-minutes."]}}